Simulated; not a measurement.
{"formula": "La5Sn3Br", "space_group": "P6_3/mcm", "property": "Mössbauer parameters", "of": {"nucleus": "119Sn"}, "method": {"name": "r²SCAN", "program": "dft", "known_error": "In our tests its isomer shifts missed 27 measured ones by 0.12 mm/s on average, and its splittings were typically a quarter off, and too large for tin(II)."}, "notes": ["The parameters are for atoms at rest. Velocities are for the γ ray of 23.87 keV. The splitting has the sign of eQVzz, for the excited level's tabulated quadrupole moment Q of −132 mb (Stone, IAEA, INDC(NDS)-0833, 2021).", "The hyperfine field rests on the calculated magnetic order, leaves out its orbital and dipolar parts, and isn't given as a value. At Sb in Pd₂MnSb it was 15% too large (Phys. Rev. C 13, OSTI 7362589).", "The isomer shift is against CaSnO₃ or SnO₂, from the density at the nucleus by a straight line that is fitted to the measured shifts of 27 sites. How well it ranks similar crystals hasn't been tested.", "Spin–orbit coupling is left out, which can move the gradients at and beside Sn. In our tests it moved some heavy elements' by next to nothing, and Bi's in Bi₂Se₃ by over half.", "The gradients are those of the magnetic state, whose order, uneven filling of the orbitals or slight distortion can give a site a gradient or an asymmetry that the structure's symmetry forbids.", "The remaining notes are on the crystal's structure and ground state.", "r²SCAN can give a metal moments that are too large, or that the real one lacks, and can choose the wrong order."], "structure": {"cell": {"a": 9.71, "c": 7.042}, "sites": [["La", "4d", "1/3", "2/3", 0], ["La", "6g", 0.2698, 0, 0.25], ["Sn", "6g", 0.6138, 0, 0.25], ["Br", "2b", 0, 0, 0]], "relaxed_in": "r²SCAN", "starting_structure": "a measured one from the Crystallography Open Database"}, "values": {"sites": {"Sn": {"isomer_shift_mm_per_s": 1.87, "quadrupole_splitting_mm_per_s": -0.72, "Vzz_1e21_V_per_m2": 8.65, "asymmetry": 0.01, "Vzz_axis": "along c", "contact_hyperfine_field_T": null}}}, "ground_state": {"method": "r²SCAN", "program": "dft", "energy_above_hull_meV_per_atom": 0, "magnetic_order": "ferromagnetic"}, "notes_on_the_results": {"notes": ["At Sn the calculation gives a contact hyperfine field of −8.3 T, counted as positive along the crystal's net spin moment.", "By Löwdin's projections, Sn's valence shell holds 1.41 s and 3.18 p electrons, of which the p orbital along the axis of Vzz holds 1.03 electrons, and the two across it 1.08 each on average. These counts move charge from anions to cations, so they compare only between sites with like neighbours, and to about 0.03 electron. In our tests an imbalance of under 0.2 electron followed the gradient poorly. In a few test crystals an s electron was worth about +3.6 mm/s of shift, and a p electron −0.4."]}, "run_times": {"this_property": ["r²SCAN single point with electric field gradients, 2 runs (18 atoms, spin-polarised): 45 s (175 k-points) and 75 s (441 k-points) on 16 vCPUs (AMD EPYC).", "r²SCAN single point (18 atoms, 175 k-points, spin-polarised): 59 s on 16 vCPUs (AMD EPYC).", "Together these used 48 vCPU-minutes."]}}